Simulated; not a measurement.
{"what": "The least recoil energy that knocks O off a surface, as in sputtering and in the ion step of plasma atomic layer etching", "surface": "bare Al(110), then modified (added O: 1 in the cell, or 1.1 per nm²)", "kick": "It's given to the O atom, along the outward normal.", "series": "Other records change the material, its ending, the modifier, its coverage, the kicked atoms or the angle.", "method": "Born–Oppenheimer molecular dynamics in plane-wave PAW DFT, with r²SCAN in VASP, a cutoff of 400 eV and no dipole correction. It has a shifted 2×2 mesh, Gaussian smearing of 0.2 eV, whose free energy it follows, and the PAW files Al and O.", "search": "The kicked atoms are given one common velocity, and the rest start still, at 0 K. Velocity Verlet moves them on VASP's forces, with no thermostat and a time step that keeps each move under about 0.1 Å. As bonds stretch, the electrons are solved again from spin-polarised starts, and a lower state is taken. A trial near the threshold then goes back to about where that state became the lower. The energy that it still gains is added to the outward motion of the kicked atoms and their ligands. A trial ends once the leading atom has turned back, or has come clear, with whatever it carries, by 2.5 Å more than the covalent radii's sum and at least 4 Å, or by 0.8 Å less once it's over the whole slab and pulled by under 0.2 eV/Å. One that does neither in 1.6 ps or 700 steps, or that nears the slab's next image, counts as not leaving. One that is clear counts as leaving if it has energy to spare. That is its kinetic energy along the normal, less the binding that remains and the numerical drift of the total energy, of which a hot molecule, or one with atoms that weren't kicked, is charged only its rise's share. The binding comes from the slab and the fragment calculated apart, each neutral and as it stands. Kicks are tried until one that takes it off and one that doesn't lie within 6%. That assumes that a stronger kick never does less, which can fail where the atom runs into others or can take them with it. Where that seemed likely, a weaker kick was tried too.", "limits": "This is one site and one direction, and counts only the first flight. What leaves is taken to be neutral, and the electrons stay in their lowest state that was found. Their total spin is free to change, which a real flight may be too quick for, and would then cost more. There are no vibrations, which would spread the threshold, and no spin–orbit coupling, which would lower it for a heavy open-shell atom. It isn't the ion energy at which sputtering begins, since an ion passes on only part of its energy, and that has to be turned outwards.", "check_against_measurements": "Three thresholds in r²SCAN were checked against electron-beam damage. A threshold's largest part is the energy to free an atom, which was checked by 24 elements' cohesive energies, without zero-point or spin–orbit terms. In r²SCAN those are a mean of 0.36 eV (6%) off, and the differences between elements 0.51 eV (25%), of which 94% have the right sign. The three thresholds meet the marks that were set beforehand, but those differences miss theirs, of 20%, so a comparison between elemental solids is rough. Its bonds to other elements weren't checked.", "slab": "Al₆₄O, over 90 Å². The slab was cut from the bulk crystal, with 8 atomic layers. The lowest 3 are held at the bulk's places. The modified layer is the lowest, in r²SCAN+rVV10 in our DFT code, of those that learned potentials proposed after 6,136 trial structures. A plasma leaves a layer that is less ordered, and often thicker. Its lattice is r²SCAN+rVV10's, from our DFT code. Its free atoms were relaxed in r²SCAN in VASP, to a largest force of 0.03 eV/Å.", "threshold_in_r²SCAN": {"eV": 8.84, "between_eV": [8.602, 9.075], "found": "as the middle of those two kicks, to within 2.7%", "the_O_leaves_just_above_it_as": "O", "ratio_to_the_frozen_removal_energy": 1.25}, "the_kicked_atoms": {"about": "In r²SCAN, before the kick. Bonds are judged by distance, up to 1.25 times the covalent radii's sum, but none is counted between a compound's cations, and only one for an H on a non-metal. Bader's charges scatter by about 0.1 e between like atoms.", "kicked_mass_Da": 16.0, "depth_of_the_O_under_the_highest_atom_Å": 0.0, "bonds_to_the_rest_Å": {"O–Al": [1.82, 1.82, 1.9]}, "Bader_charges_e": {"the_kicked_O": -1.77, "mean_of_the_atoms_that_hold_it": {"Al": 0.68}}}, "frozen_removal_energy": {"about": "The energy to take the kicked atoms far away with every atom frozen, theirs and the slab's, as single points on the r²SCAN structure. The slab and the free atoms are each neutral, and each the lowest that a few starting spins led to. The other methods start from r²SCAN's electronic states, and only rVV10 has long-range dispersion. Nothing relaxes, so it's more than a desorption energy.", "eV": {"r²SCAN": 7.09, "r²SCAN+rVV10": 7.17, "PBEsol": 7.5, "RPBE": 6.57}, "the_methods": "agree that it costs energy", "spread_eV": 0.94, "spread_%_of_r²SCAN's": 13.2, "moments_in_r²SCAN_μB": {"free O": 2, "the slab that is left": 0.0}}, "trials_in_r²SCAN": [{"kick_eV": 8.602, "outcome": "the O turned back", "after_fs": 107, "steps_calculated": 54, "highest_rise_Å": 3.34, "gained_by_changes_of_spin_state_eV": 0.02, "drift_of_the_total_energy_%_of_the_kick": -0.1}, {"kick_eV": 9.075, "outcome": "O leaves", "after_fs": 86, "steps_calculated": 51, "highest_rise_Å": 4.12, "kinetic_energy_along_the_normal_eV": 0.46, "binding_that_remains_eV": 0.32, "spare_eV": 0.1, "gained_by_changes_of_spin_state_eV": 0.03, "drift_of_the_total_energy_%_of_the_kick": 0.4}, {"kick_eV": 10.22, "outcome": "O leaves", "after_fs": 59, "steps_calculated": 47, "highest_rise_Å": 4.06, "kinetic_energy_along_the_normal_eV": 2.07, "binding_that_remains_eV": 0.3, "spare_eV": 1.75, "gained_by_changes_of_spin_state_eV": 0.04, "drift_of_the_total_energy_%_of_the_kick": 0.2}], "the_slowest_flight_that_left": {"about": "In r²SCAN, after the kick of 9.075 eV. The rise, the kinetic energy and the pull are along the normal, for the centre of mass of the kicked atoms with any ligands that hung on them, less any that have broken away. Their moment is that within the PAW spheres, which hold only part of it.", "columns": ["fs", "rise_Å", "kinetic_energy_eV", "the_cell's_potential_energy_eV", "pull_back_eV_per_Å", "moment_μB"], "rows": [[5.24, 0.54, 8.14, 0.91, 3.15, 0.0], [10.98, 1.07, 6.07, 2.79, 4.32, 0.0], [16.57, 1.51, 4.19, 4.3, 4.2, 0.0], [24.68, 2.02, 2.7, 5.39, 2.16, 0.93], [34.31, 2.51, 1.78, 6.13, 1.6, 1.06], [47.81, 3.06, 1.04, 7.0, 1.06, 1.18], [64.16, 3.57, 0.64, 7.5, 0.52, 1.27], [82.97, 4.05, 0.47, 7.78, 0.24, 1.31]], "hardest_pull_eV_per_Å": 4.34, "at_a_rise_of_Å": 1.16, "as_O_comes_clear": {"angle_from_the_normal_deg": 42, "kinetic_energy_of_its_sideways_motion_eV": 0.36, "kinetic_energy_of_the_slab_eV": 0.47, "largest_move_of_an_atom_of_the_slab_Å": 0.8}}, "least_energy_of_a_particle_that_could_give_the_kick": {"about": "By the kinematics of one elastic head-on collision, from the r²SCAN threshold. They hold only for one direct hit from behind the atom, as by an electron that has crossed a thin foil, and aren't thresholds for a plasma's ions.", "an_ion_eV": {"He": 13.8, "Ne": 8.96, "Ar": 10.8, "Kr": 16.4, "Xe": 22.8}, "an_electron_keV": 60.8}, "tests_of_the_method": {"The frozen removal energy in r²SCAN on a shifted 3×4 mesh": {"eV": 7.13, "difference_eV": 0.04, "difference_%": 0.6}}, "structure": {"about": "In Å, with atoms counted from 0.", "cell": [[11.281, 0.0, 0.0], [0.0, 7.977, 0.0], [0.0, 0.0, 24.2]], "symbols": ["Al", "Al", "Al", "Al", "Al", "Al", "Al", "Al", "Al", "Al", "Al", "Al", "Al", "Al", "Al", "Al", "Al", "Al", "Al", "Al", "Al", "Al", "Al", "Al", "Al", "Al", "Al", "Al", "Al", "Al", "Al", "Al", "Al", "Al", "Al", "Al", "Al", "Al", "Al", "Al", "Al", "Al", "Al", "Al", "Al", "Al", "Al", "Al", "Al", "Al", "Al", "Al", "Al", "Al", "Al", "Al", "Al", "Al", "Al", "Al", "Al", "Al", "Al", "Al", "O"], "positions": [[1.41, 1.994, 2.0], [1.41, 5.983, 2.0], [4.23, 1.994, 2.0], [4.23, 5.983, 2.0], [7.051, 1.994, 2.0], [7.051, 5.983, 2.0], [9.871, 1.994, 2.0], [9.871, 5.983, 2.0], [2.82, 3.988, 3.41], [2.82, 0.0, 3.41], [5.64, 3.988, 3.41], [5.64, 0.0, 3.41], [8.461, 3.988, 3.41], [8.461, 0.0, 3.41], [0.0, 3.988, 3.41], [0.0, 0.0, 3.41], [4.23, 5.983, 4.82], [4.23, 1.994, 4.82], [7.051, 5.983, 4.82], [7.051, 1.994, 4.82], [9.871, 5.983, 4.82], [9.871, 1.994, 4.82], [1.41, 5.983, 4.82], [1.41, 1.994, 4.82], [5.648, -0.001, 6.234], [5.645, 3.987, 6.238], [8.454, -0.001, 6.234], [8.457, 3.987, 6.238], [-0.001, -0.001, 6.268], [0.003, 3.99, 6.244], [2.821, -0.001, 6.268], [2.817, 3.99, 6.244], [7.051, 1.979, 7.718], [7.051, 6.002, 7.729], [9.865, 1.983, 7.714], [9.865, 5.996, 7.73], [1.41, 1.98, 7.722], [1.41, 5.979, 7.757], [4.236, 1.983, 7.714], [4.236, 5.996, 7.729], [8.457, 3.998, 9.114], [8.457, 0.0, 9.14], [0.012, 3.994, 9.142], [0.0, -0.017, 9.164], [2.808, 3.994, 9.142], [2.821, -0.017, 9.164], [5.644, 3.998, 9.114], [5.644, 0.0, 9.14], [9.865, 5.988, 10.588], [9.855, 2.016, 10.569], [1.41, 5.99, 10.817], [1.41, 1.998, 10.582], [4.237, 5.988, 10.588], [4.247, 2.016, 10.569], [7.051, 6.007, 10.606], [7.051, 2.002, 10.608], [-0.109, 0.059, 11.903], [-0.034, 3.934, 11.905], [2.93, 0.059, 11.903], [2.855, 3.934, 11.905], [5.638, 0.012, 11.907], [5.651, 3.999, 11.884], [8.463, 0.012, 11.907], [8.45, 3.999, 11.884], [1.41, 7.134, 12.336]], "held_atoms": [0, 1, 2, 3, 4, 5, 6, 7, 8, 9, 10, 11, 12, 13, 14, 15, 16, 17, 18, 19, 20, 21, 22, 23], "kicked_atoms": [64], "direction_of_the_kick": [0, 0, 1], "moves_of_over_0.2_Å_by_the_end_of_the_trial_at_9.075_eV": {"Al 50": [0.0, 0.0, -0.21], "Al 51": [0.0, -0.21, 0.25], "Al 56": [0.08, -0.25, 0.76], "Al 58": [-0.08, -0.25, 0.76], "O 64": [0.0, 1.55, 4.12]}}, "run_times": ["r²SCAN relaxation in VASP (65 atoms): 390 s on 32 vCPUs (AMD EPYC).", "single point in VASP (r²SCAN), 6 runs (64 to 65 atoms): 126 to 402 s each on 32 vCPUs (AMD EPYC, Intel Xeon).", "single points of a free atom or molecule in VASP, in several spin states (r²SCAN) (1 atoms): 37 s on 16 vCPUs (AMD EPYC).", "a leg of a r²SCAN trajectory in VASP, 5 runs (65 atoms): 1,459 to 4,972 s each on 32 vCPUs (AMD EPYC, Intel Xeon).", "single points in VASP (r²SCAN, r²SCAN+rVV10, PBEsol, RPBE), 2 runs (64 to 65 atoms): 120 to 140 s each on 32 vCPUs (AMD EPYC).", "single points of a free atom or molecule in VASP, in several spin states (r²SCAN, r²SCAN+rVV10, PBEsol, RPBE) (1 atoms): 45 s on 16 vCPUs (AMD EPYC).", "r²SCAN single point in VASP, with Bader's charges by critic2 (65 atoms): 160 s on 32 vCPUs (Intel Xeon)."]}